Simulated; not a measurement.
{"formula": "NaIrH2Cl8", "space_group": "C2/m", "property": "Mössbauer parameters", "of": {"nucleus": "193Ir"}, "method": {"name": "r²SCAN+rVV10", "program": "dft", "known_error": "These runs use the DFT code's usual PAW data, as the ground state did."}, "notes": ["The hyperfine field rests on the calculated magnetic order, leaves out its orbital and dipolar parts, which can be as large, and isn't given as a value. It has hardly been tested at this nucleus, and may be several times off.", "Spin–orbit coupling is left out, which can move the gradients at and beside Ir. In our tests it moved some heavy elements' by next to nothing, and Bi's in Bi₂Se₃ by over half.", "The gradients are those of the magnetic state, whose order, uneven filling of the orbitals or slight distortion can give a site a gradient or an asymmetry that the structure's symmetry forbids.", "The gradient at Ir depends on how its open d shell is filled, which spin–orbit coupling, left out here, can change. In our tests on four salts of Fe with nearly degenerate d orbitals, the splittings were mostly 1.6 to 3 times too large.", "The remaining notes are on the crystal's structure and ground state.", "Without a U, the gap in r²SCAN+rVV10 of a compound with moments on an open d shell can be several times too narrow.", "The magnetic orders were compared without spin–orbit coupling, which is strong on Ir, and can change which is lowest.", "r²SCAN+rVV10 can choose the wrong magnetic order, or give one to a crystal that really has none."], "caution": "The crystal's structure or ground state is in some doubt; see the notes after the results.", "values": {"sites": {"Ir": {"isomer_shift_mm_per_s": -0.32, "quadrupole_splitting_mm_per_s": 4.4, "Vzz_1e21_V_per_m2": 28.5, "asymmetry": 0.05, "Vzz_axis": "towards a neighbouring Cl", "contact_hyperfine_field_T": null}}}, "structure": {"cell": {"a": 9.58, "b": 7.202, "c": 7.679, "beta": 92.66}, "sites": [["Na", "2a", 0, 0, 0], ["Ir", "2c", 0, 0, 0.5], ["H", "4i", 0.2876, 0, 0.8125], ["Cl", "4i", 0.2375, 0, 0.5048], ["Cl", "4i", 0.2947, 0, 0.9818], ["Cl", "8j", 0.0051, 0.2293, 0.7122]], "relaxed_in": "r²SCAN+rVV10", "starting_structure": "a calculated one from the Alexandria database"}, "ground_state": {"method": "r²SCAN+rVV10", "program": "dft", "energy_above_hull_meV_per_atom": 18, "magnetic_order": "antiferromagnetic"}, "notes_on_the_results": {"notes": ["The parameters are for atoms at rest. Velocities are for the γ ray of 73 keV. The splitting has the sign of eQVzz, for the ground level's tabulated quadrupole moment Q of +751 mb (Stone, IAEA, INDC(NDS)-0833, 2021).", "At Ir the calculation gives a contact hyperfine field of size 41.2 T.", "By Löwdin's projections in the DFT code, Ir's d orbitals hold 7.21 electrons, and dxy + dx²−y² − (dxz + dyz)/2 − dz² is +0.44, with z along the axis of Vzz. These counts move charge from anions to cations, so they compare only between sites with like neighbours, and to about 0.03 electron. A positive imbalance makes Vzz more positive, but uneven p orbitals, which aren't counted, often outweigh it.", "The isomer shift is against Ir metal, from the density at the nucleus by a straight line that is fitted to the measured shifts of 7 sites. So few sites make the known error itself unsure, and five of them are complex ions, which we calculated in salts of our own choice.", "The remaining notes are on the crystal's structure and ground state.", "The crystal's relaxation began in space group P-1 with 12 atoms in the primitive cell, and ended within 0.03 Å of the higher symmetry of space group C2/m.", "By the formula's charges, its Ir has four 5d electrons, and in an octahedron spin–orbit coupling usually leaves such an ion with no moment (J = 0). So the real crystal may well have no moments on Ir, and no order of them. In our tests K₂OsBr₆ and Ba₂YIrO₆ kept their moments even with the coupling, though both are really non-magnetic (Warzanowski et al., doi:10.1103/PhysRevB.108.125120, 2023; and Hammerath et al., arXiv:1707.06027, 2017)."]}, "run_times": {"this_property": ["r²SCAN+rVV10 single point with electric field gradients (24 atoms, 72 k-points, spin-polarised): 30 s on 16 vCPUs (Intel Xeon).", "r²SCAN+rVV10 single point (24 atoms, 72 k-points, spin-polarised): 71 s on 16 vCPUs (Intel Xeon).", "Together these used 27 vCPU-minutes."]}}